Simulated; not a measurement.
{"formula": "Sn6PTe3S2", "space_group": "C2/m", "property": "Bader charges", "method": {"name": "r²SCAN+rVV10, with Bader's analysis of the density", "program": "our DFT code", "known_error": "In our tests on over 100 crystals, our DFT code's and VASP's mean charges of an element differed by 0.01 e in the median, and by about 0.3 e at most, in perchlorates, where our DFT code's match a calculation with all the electrons."}, "notes": ["A Bader charge is not an oxidation state: in a salt it's usually smaller, and in an alloy it also counts how the atoms share the space.", "Our own script averages the atoms' charges, and gives any maximum of the density on a bond between two like atoms of a non-metal or metalloid to those atoms.", "Electrons between the atoms, as in an electride, count as an atom's unless the density has a maximum there.", "The values leave out spin–orbit coupling."], "values": {"mean_charges_e": {"Sn": 0.83, "P": -0.99, "Te": -0.66, "S": -1.0}, "mean_basin_volumes_Å3": {"Sn": 23.3, "P": 25.7, "Te": 35.3, "S": 26.4}}, "structure": {"cell": {"a": 7.349, "b": 12.714, "c": 7.345, "beta": 109.33}, "sites": [["Sn", "4i", 0.2486, 0, 0.7744], ["Sn", "8j", 0.2355, 0.1619, 0.2189], ["P", "2a", 0, 0, 0], ["Te", "2d", 0, 0.5, 0.5], ["Te", "4h", 0, 0.1659, 0.5], ["S", "4g", 0, 0.3299, 0]], "relaxed_in": "r²SCAN+rVV10", "starting_structure": "a calculated one from the Alexandria database"}, "ground_state": {"method": "r²SCAN+rVV10", "program": "our DFT code", "energy_above_hull_meV_per_atom": 71, "magnetic_order": "none"}, "run_times": {"this_property": ["Our DFT code, r²SCAN+rVV10 single point with Bader charges (12 atoms, 288 k-points): 25 s on 16 vCPUs (AMD EPYC)."]}}